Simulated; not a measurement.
{"formula": "CsTlGeSe2S", "space_group": "P-1", "property": "orbital make-up of the electronic states", "method": {"name": "r²SCAN+rVV10, with Löwdin's projections of the states", "program": "our DFT code", "known_error": "In our tests on 61 crystals, our DFT code and VASP agreed within 0.05 eV on a centre and 1 point on a share nine times in ten, but another choice of orbitals often changes a share by 10 to 60% of itself, and typically moves a centre by 0.1 eV, or by 0.3 for an early metal's d and 0.7 for a metal's p."}, "notes": ["Our DFT code projects the states on free atoms' orbitals, made orthogonal by Löwdin's method, and our own script averages over energy, so counts and shares are approximate.", "A shell's centre is the mean energy of the middle 80% of its filled states, over all its element's atoms, and its marks are the means around their 10% and 90% points. Its count includes its share of the bonds, so a formally empty shell has one too.", "Energies are from the valence-band top, and states are counted down to −17 eV. A shell may have gaps between its marks, so its centre is a mean and needn't be a level. Weight in a distant band can pull a mark far out, and the centre too.", "The shares of the highest filled and the lowest empty state are means over any states that are degenerate with them. Those within 0.3 eV can differ, since a flatter band nearby can outweigh that state.", "The rest of the states lies in shells that aren't named, such as most elements' outer s, or in no orbital, as between the atoms. Most metals' empty p shells aren't projected on, so their neighbours' counts and shares take in part of that weight.", "The empty d shell of Cs isn't projected on, so the other atoms' shares take in part of that weight.", "These states are calculated without spin–orbit coupling, which would split Cs 5p, Se 4p and Tl 6p.", "The remaining notes are on the crystal's structure and ground state.", "The gap in r²SCAN+rVV10 is typically 20 to 30% too narrow, by our tests."], "values": {"filled_shells": {"Cs 5p": {"electrons_per_atom": 6.0, "centre_eV": -7.85, "lower_mark_eV": -8.1, "upper_mark_eV": -7.5}, "Tl 6s": {"electrons_per_atom": 1.9, "centre_eV": -4.03, "lower_mark_eV": -5.2, "upper_mark_eV": -0.4}, "Tl 6p": {"electrons_per_atom": 1.0, "centre_eV": null, "lower_mark_eV": null, "upper_mark_eV": -0.5}, "Ge 4s": {"electrons_per_atom": 1.2, "centre_eV": -9.51, "lower_mark_eV": -14.5, "upper_mark_eV": -6.3}, "Ge 4p": {"electrons_per_atom": 2.2, "centre_eV": null, "lower_mark_eV": null, "upper_mark_eV": -2.4}, "Se 4p": {"electrons_per_atom": 4.6, "centre_eV": -1.48, "lower_mark_eV": -4.8, "upper_mark_eV": -0.4}, "S 3p": {"electrons_per_atom": 4.6, "centre_eV": -2.67, "lower_mark_eV": -6.1, "upper_mark_eV": -0.8}}, "shares_within_0.3_eV_of_the_valence_band_top_percent": {"Se 4p": 68, "Tl 6s": 17, "S 3p": 6, "Tl 6p": 5, "Ge 4p": 1, "the rest": 3}, "shares_within_0.3_eV_of_the_conduction_band_bottom_percent": {"Ge 4s": 26, "S 3p": 21, "Se 4p": 21, "Tl 6p": 17, "Ge 4p": 4, "Tl 6s": 1, "the rest": 10}, "shares_of_the_highest_filled_state_percent": {"Se 4p": 63, "Tl 6s": 21, "S 3p": 8, "Tl 6p": 4, "Ge 4s": 1, "the rest": 2}, "shares_of_the_lowest_empty_state_percent": {"Ge 4s": 26, "S 3p": 23, "Se 4p": 19, "Tl 6p": 17, "Ge 4p": 4, "Tl 6s": 1, "the rest": 10}}, "structure": {"cell": {"a": 7.012, "b": 7.659, "c": 8.783, "alpha": 75.54, "beta": 66.57, "gamma": 63.35}, "sites": [["Cs", "2i", 0.2201, 0.4065, 0.1594], ["Tl", "2i", 0.4005, 0.8202, 0.3791], ["Ge", "2i", 0.116, 0.9558, 0.8127], ["Se", "2i", 0.1167, 0.1881, 0.5881], ["Se", "2i", 0.3102, 0.6377, 0.7349], ["S", "2i", 0.2383, 0.9981, 0.0015]], "relaxed_in": "r²SCAN+rVV10", "starting_structure": "a calculated one from the Open Quantum Materials Database"}, "ground_state": {"method": "r²SCAN+rVV10", "program": "our DFT code", "energy_above_hull_meV_per_atom": 0, "magnetic_order": "none"}, "notes_on_the_results": {"notes": ["Part of Tl 6p lies far down, among the s bands, which pull its lower mark down to −12.4 eV, and can pull its centre too, which comes out at −3.13 eV, so neither is given as a value.", "Part of Ge 4p lies far down, among the s bands, which pull its lower mark down to −12.6 eV, and can pull its centre too, which comes out at −5.77 eV, so neither is given as a value.", "The highest energy at which Cs 5p holds most of the states is −7.46 eV, and the next band begins 0.45 eV above that."]}, "run_times": {"this_property": ["Our DFT code, r²SCAN+rVV10 single point with density of states (12 atoms, 60 k-points, 560-point k-mesh for the density of states): 1.7 min on 16 vCPUs (Intel Xeon)."]}}